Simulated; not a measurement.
{"formula": "K2Mg3F8", "space_group": "C2/m", "property": "orbital make-up of the electronic states", "method": {"name": "r²SCAN, with Löwdin's projections of the states", "program": "our DFT code", "known_error": "In our tests on 61 crystals, our DFT code and VASP agreed within 0.05 eV on a centre and 1 point on a share nine times in ten, but another choice of orbitals often changes a share by 10 to 60% of itself, and typically moves a centre by 0.1 eV, or by 0.3 for an early metal's d and 0.7 for a metal's p."}, "notes": ["Our DFT code projects the states on free atoms' orbitals, made orthogonal by Löwdin's method, and our own script averages over energy, so counts and shares are approximate.", "A shell's centre is the mean energy of the middle 80% of its filled states, over all its element's atoms, and its marks are the means around their 10% and 90% points. Its count includes its share of the bonds, so a formally empty shell has one too.", "What a shell has below the lowest energy that is counted, as in the 2s bands of N, O and F, is left out, so its count can be short.", "Energies are from the valence-band top, and states are counted down to −12 eV, or −17 for K 3p. A shell may have gaps between its marks, so its centre is a mean and needn't be a level. Weight in a distant band can pull a mark far out, and the centre too.", "The shares of the highest filled and the lowest empty state are means over any states that are degenerate with them. Those within 0.3 eV can differ, since a flatter band nearby can outweigh that state.", "The remaining notes are on the crystal's structure and ground state.", "The gap of a halide in r²SCAN is typically 25 to 35% too narrow, by our tests."], "caution": "Some of these results are doubtful; see the notes after them.", "values": {"filled_shells": {"K 3p": {"electrons_per_atom": 6.0, "centre_eV": -9.08, "lower_mark_eV": -9.2, "upper_mark_eV": -9.0}, "F 2p": {"electrons_per_atom": 5.8, "centre_eV": -1.13, "lower_mark_eV": -2.5, "upper_mark_eV": -0.2}}, "shares_within_0.3_eV_of_the_valence_band_top_percent": {"F 2p": 99, "the rest": 1}, "shares_within_0.3_eV_of_the_conduction_band_bottom_percent": {"F 2p": 1, "the rest": 99}, "shares_of_the_highest_filled_state_percent": {"F 2p": 99, "the rest": 1}, "shares_of_the_lowest_empty_state_percent": {"the rest": 100}}, "structure": {"cell": {"a": 12.355, "b": 6.202, "c": 5.255, "beta": 108.95}, "sites": [["K", "4i", 0.2746, 0, 0.8317], ["Mg", "2a", 0, 0, 0], ["Mg", "4h", 0, 0.2596, 0.5], ["F", "4i", 0.0874, 0, 0.4004], ["F", "4i", 0.4013, 0, 0.5335], ["F", "8j", 0.0896, 0.2177, 0.882]], "relaxed_in": "r²SCAN", "starting_structure": "a calculated one from the Alexandria database"}, "ground_state": {"method": "r²SCAN", "program": "our DFT code", "energy_above_hull_meV_per_atom": 73, "magnetic_order": "none"}, "notes_on_the_results": {"notes": ["The highest energy at which K 3p holds most of the states is −8.95 eV, and the next band begins 6.10 eV above that.", "The rest of the states lies in shells that aren't named, such as most elements' outer s, or in no orbital, as between the atoms. At the conduction-band bottom it is so large that the named shells are a poor description. Most metals' empty p shells aren't projected on, so their neighbours' counts and shares take in part of that weight."]}, "run_times": {"this_property": ["Our DFT code, r²SCAN single point with density of states (13 atoms, 5×5×5 k-mesh, 1,100-point k-mesh for the density of states): 33 s on 16 vCPUs (Intel Xeon)."]}}